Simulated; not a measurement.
{"title": "On NiCl₂(10-14), one Ni atom takes 1 C₂H₅ in exchange for the surface's halide", "sort": "ligand exchange", "process": "A model of a step in thermal atomic layer etching. Materials and reagents are varied systematically, so this pair needn't be a known or workable etch.", "surface": "NiCl₂(10-14). The reacting atom is one of the top Ni atoms, chosen for its low coordination. It starts with 5 Cl as neighbours, of which no Cl is terminal.", "notation": "Each energy is that of its equation's right side less the left, so it's negative where energy is released. What isn't in square brackets is a gas.", "series": [{"series": "On chlorides, heavier halides and chlorinated surfaces, a metal atom takes 1 C₂H₅ in exchange for the surface's halide", "what_changes": "the surface", "here": "NiCl₂(10-14)"}, {"series": "On the (10-14) face of a dichloride of the CdCl₂ type, a metal atom takes 1 C₂H₅ in exchange for the surface's halide", "what_changes": "the compound", "here": "NiCl₂"}, {"series": "On NiCl₂(10-14), one Ni atom takes 1 of an anionic ligand in exchange for the surface's halide", "what_changes": "the ligand", "here": "C₂H₅"}, {"series": "On NiCl₂(10-14), one Ni atom takes one C₂H₅ after another", "what_changes": "their number", "here": 1}], "method": {"slab": "The slab was cut from the crystal, at r²SCAN+rVV10's lattice, as a stoichiometric and nonpolar one whose ending the learned potential PET-MAD chose. Both its sides were relaxed in r²SCAN+rVV10 before its lowest atoms were held. Its ions start in high spin, all parallel. The searches for lower electronic states keep that order, and no Hubbard U is used. For this record DFT relaxed all but the 18 held atoms of the slab's 72 (Ni₂₄Cl₄₈), in a periodic cell of 12.48 by 12.48 Å at 112° (1.44 nm²) that is 27.5 Å high.", "dft": "Plane-wave PAW DFT in our DFT code, with a cutoff of 570 eV (around which the plane waves fade out), the Γ point alone, Gaussian smearing of 0.02 eV and a dipole correction. Each gas is one molecule in a box, at the same cutoff. Structures were converged on r²SCAN+rVV10's own forces, to 0.03 eV/Å unless a doubt says otherwise, by our optimiser, in which a learned potential only chooses the next point. Each energy is then a single point with a search for lower electronic states, magnetic ones included. The values in HSE06-D3(BJ), rev-vdW-DF2, RPBE and ωB97M-V are such single points on r²SCAN+rVV10's structures, and not those methods' own minima or saddles. RPBE has no dispersion term, so can put a state that dispersion binds, as it does a large adsorbed molecule, far too high.", "search": "Each changed surface was searched with the potential PET-MAD-S 1.6, learned from r²SCAN without spin, with D3(BJ) added, in 336 to 480 relaxations from random starts, short hot dynamics, ligands placed anew and hops of anions. That potential was shown Mg in place of Ni, and Zn for the reacting atom, and in a second search Ni itself there, for low spin. The lowest forms were then annealed and ranked again by a second learned potential, for further starts. Only forms in which every ligand is whole and bonded to the reacting atom, and no other metal atom has moved by over 1.6 Å, were counted. Those counts include a deeper search, from new starts and with more moves of anions, for the surface without its Ni atom and 2 Cl. The vacancy was also searched without the limit on moves, which gained 0.1 eV at most. Molecules' shapes and spins were searched with the learned potential OrbMol-v2. DFT relaxed the lowest one or few of each, and its own lowest is given. A lower form may exist.", "crystal": "The bulk crystal is NiCl₂ in the space group R-3m, relaxed in r²SCAN+rVV10, with a 7×7×7 mesh of k-points. It starts as a ferromagnet, and its largest moment in μB ends at 1.7 in HSE06-D3(BJ), 1.5 in RPBE, 1.4 in rev-vdW-DF2, 1.6 in r²SCAN+rVV10 and 1.7 in ωB97M-V."}, "known_errors": ["This sort missed our check against the temperatures at which chlorosilanes and TiCl₄ begin to etch fluoride powders, which tests only an order. Over 17 cases, the energy of an atom's whole removal from one flat face in r²SCAN+rVV10 put 28 of 38 like pairs (74%) in the measured order, where the mark was 75% and chance gives 50%. Those cases rest on seven slabs, and no other ligand or sort of surface was tested.", "A search with twice the effort and another seed led DFT to a form of one of the changed surfaces over 0.1 eV lower in 11 of 46 repeated cases (by up to 1.33 eV). Those repeats were made without any deeper search. On halides, slabs with 1.5 to 2.1 times the atoms changed 12 cases' energies by 0.076 eV on average (2.1% of their mean size), and by at most 0.22. VASP, on the same structures and where it found the same total moments, changed 26 cases' energies by 0.035 eV on average (1.3% of their mean size), and by at most 0.18. A finer k-mesh changed 24 cases' energies by 0.007 eV on average (0.2% of their mean size), and by at most 0.08.", "With two or more ligands on the atom, one search alone can miss a far lower form. ", "Molecules and crystals passed our check of the changes between like cases, against measured or tabulated enthalpies, which include the vibrations that these energies lack. r²SCAN+rVV10's mean errors, with their shares of the enthalpies' mean size, were 0.17 eV (5%) for 19 sublimations of halides, 0.10 eV (9%) for 13 gaseous dimers and adducts, 0.31 eV (33%) for 9 gas reactions that each exchange two to four F for Cl (half of it from InF₃ alone) and 0.33 eV (35%) for 4 reactions that form gaseous acetylacetonates. In the first two groups its values mostly lie above the enthalpies. On r²SCAN+rVV10's structures the four shares were 4, 8, 50 and 52% in HSE06-D3(BJ); 11, 10, 39 and 46% in rev-vdW-DF2; 43, 42, 41 and 53% in RPBE; 4, 5, 35 and 24% in ωB97M-V.", "Energies are electronic ones, extrapolated to no smearing, with no zero-point, thermal or entropy terms and no spin–orbit coupling. They hold for this slab and coverage, and the slab's size wasn't varied for this case.", "These are differences between minima. No barrier was calculated, nor any decomposition of the ligands, and each gas is the one written molecule, though some would condense or form larger ones."], "values": [{"quantity": "energy to take up the last ligand from its acid", "definition": "[the starting surface] + C₂H₆ → [the surface with 1 C₂H₅ on its Ni atom and 1 Cl fewer] + HCl", "eV": {"HSE06-D3(BJ)": 2.52}}, {"quantity": "energy for the atom to leave with its ligands", "definition": "[the surface with 1 C₂H₅ on its Ni atom and 1 Cl fewer] → [the surface without its Ni atom and 2 Cl] + NiCl(C₂H₅)", "eV": {"r²SCAN+rVV10": 2.57, "HSE06-D3(BJ)": 2.68, "rev-vdW-DF2": 1.79, "RPBE": 0.28}, "agreement": "The 3 methods with dispersion agree on the sign, and span 0.89 eV, or 35% of r²SCAN+rVV10's value. RPBE, without dispersion, has the same sign as r²SCAN+rVV10."}, {"quantity": "energy for the atom to leave as its plain halide", "definition": "[the starting surface] → [the surface without its Ni atom and 2 Cl] + NiCl₂", "eV": {"r²SCAN+rVV10": 3.42, "HSE06-D3(BJ)": 3.31, "rev-vdW-DF2": 2.75, "RPBE": 1.39, "ωB97M-V": 3.47}, "agreement": "The 4 methods with dispersion agree on the sign, and span 0.72 eV, or 21% of r²SCAN+rVV10's value. RPBE, without dispersion, has the same sign as r²SCAN+rVV10."}, {"quantity": "energy of the whole removal from this site", "definition": "[the starting surface] + C₂H₆ → [the surface without its Ni atom and 2 Cl] + NiCl(C₂H₅) + HCl", "eV": {"r²SCAN+rVV10": 5.04, "HSE06-D3(BJ)": 5.2, "rev-vdW-DF2": 3.82, "RPBE": 2.75, "ωB97M-V": 5.35}, "agreement": "The 4 methods with dispersion agree on the sign, and span 1.53 eV, or 30% of r²SCAN+rVV10's value. RPBE, without dispersion, has the same sign as r²SCAN+rVV10."}, {"quantity": "energy of the whole removal from the bulk crystal", "definition": "[one Ni atom's share of the bulk crystal] + C₂H₆ → NiCl(C₂H₅) + HCl", "eV": {"r²SCAN+rVV10": 4.23, "HSE06-D3(BJ)": 4.46, "rev-vdW-DF2": 3.1, "RPBE": 2.25, "ωB97M-V": 4.5}, "agreement": "The 4 methods with dispersion agree on the sign, and span 1.40 eV, or 33% of r²SCAN+rVV10's value. RPBE, without dispersion, has the same sign as r²SCAN+rVV10."}], "notes": ["For the surface with 1 C₂H₅ on its Ni atom and 1 Cl fewer, a form whose total moment is 2 μB smaller lies only 0.04 eV higher in r²SCAN+rVV10. The other methods didn't calculate it.", "For NiCl(C₂H₅), a form whose total moment is 2 μB larger lies only 0.23 eV higher in r²SCAN+rVV10. The other methods didn't calculate it.", "In RPBE and rev-vdW-DF2 a slab has next to no gap where r²SCAN+rVV10 gives it one, so those values are less sure.", "HSE06-D3(BJ)'s values are less sure, since the program warned of the surface with 1 C₂H₅ on its Ni atom and 1 Cl fewer (dispersion reference change)."], "states": {"about": "All of these are r²SCAN+rVV10's, unless a key names another method. An atom's number is its place in the cell, and a bonded neighbour is any atom within about 1.3 times the sum of the covalent radii. Atoms' moments are Hirshfeld's. A slab's gap and edges are those of the whole thin slab at its k-points, surface states and underside included, so they aren't the material's own. Where a molecule has no bound empty level, its LUMO is a state of its box. The dipole is the whole cell's, and is positive where its positive end is on top. Numbers differ from state to state. Positions are those of the reacting atom, its ligands and their bonded neighbours, or of the atoms around a vacancy, with the vacuum along +z.", "each": [{"state": "the starting surface", "formula": "Ni₂₄Cl₄₈", "bonded_neighbours_Å": {"Ni23": "Cl61 2.30, Cl66 2.30, Cl48 2.32, Cl58 2.41, Cl57 2.41"}, "bonds_that_tie_it_to_the_surface_Å": {"Ni23": [2.3, 2.3, 2.32, 2.41, 2.41]}, "bader_charges_e": {"Ni23": 1.11}, "moments_muB": {"cell": 48.0, "Ni23": 1.62, "sizes on the other Ni": "1.59 to 1.62"}, "gap_eV": {"r²SCAN+rVV10": 1.77, "HSE06-D3(BJ)": 3.66}, "band_edges_from_the_vacuum_eV": {"r²SCAN+rVV10": {"highest_filled": -6.74, "lowest_empty": -4.97}, "HSE06-D3(BJ)": {"highest_filled": -7.54, "lowest_empty": -3.88}}, "dipole_e_Å": 0.0, "positions_Å": "Ni23 9.66 1.98 13.49; Cl48 9.74 2.10 11.17; Cl57 9.17 4.34 13.56; Cl58 12.03 2.41 13.56; Cl61 10.26 -0.20 13.86; Cl66 7.41 1.73 13.87"}, {"state": "the surface with 1 C₂H₅ on its Ni atom and 1 Cl fewer", "formula": "Ni₂₄C₂H₅Cl₄₇", "other_starts_relaxed_by_dft_lie_higher_by_eV": [0.0, 0.04, 0.04, 0.16, 0.16, 0.2, 0.41], "bonded_neighbours_Å": {"Ni23": "C72 1.99, Cl65 2.35, Cl48 2.37, Cl57 2.49, Cl58 2.50"}, "bonds_that_tie_it_to_the_surface_Å": {"Ni23": [2.35, 2.37, 2.49, 2.5]}, "ligands'_bonds_to_metal_atoms_Å": ["C₂H₅: C72–Ni23 1.99"], "rise_from_its_starting_place_Å": 0.05, "bader_charges_e": {"Ni23": 0.99, "C72": -0.27, "sum over the ligands": -0.35}, "moments_muB": {"cell": 48.0, "Ni23": 1.6, "sizes on the other Ni": "1.59 to 1.62"}, "gap_eV": {"r²SCAN+rVV10": 0.49, "HSE06-D3(BJ)": 2.25}, "band_edges_from_the_vacuum_eV": {"r²SCAN+rVV10": {"highest_filled": -5.29, "lowest_empty": -4.8}, "HSE06-D3(BJ)": {"highest_filled": -6.0, "lowest_empty": -3.76}}, "dipole_e_Å": 0.18, "positions_Å": "Ni23 9.63 1.90 13.53; Cl48 9.74 2.08 11.18; Cl57 9.14 4.34 13.56; Cl58 12.08 2.39 13.53; Cl65 7.32 1.73 13.89; C72 10.14 0.02 13.96; C73 10.77 -0.19 15.34; H74 9.26 -0.63 13.87; H75 10.77 -0.43 13.13; H76 10.14 0.26 16.12; H77 11.75 0.31 15.48; H78 10.92 -1.24 15.60"}, {"state": "C₂H₆", "formula": "C₂H₆", "bonded_neighbours_Å": {"H1": "C2 1.09"}, "bader_charges_e": {"H1": -0.02, "C2": 0.06}}, {"state": "HCl", "formula": "HCl", "bonded_neighbours_Å": {"H1": "Cl2 1.28"}, "bader_charges_e": {"H1": 0.29, "Cl2": -0.29}}, {"state": "the surface without its Ni atom and 2 Cl", "formula": "Ni₂₃Cl₄₆", "other_starts_relaxed_by_dft_lie_higher_by_eV": [0.0, 1.11], "bonded_neighbours_Å": {"Cl47": "Ni19 2.32, Ni16 2.32", "Cl57": "Ni23 2.20, Ni19 2.41", "Cl56": "Ni22 2.20, Ni16 2.41", "Ni23": "Cl57 2.20, Cl59 2.24, Cl60 2.29, Cl58 2.30", "Ni22": "Cl56 2.20, Cl63 2.24, Cl54 2.29, Cl45 2.29", "Cl59": "Ni23 2.24, Ni17 2.34", "Ni21": "Cl52 2.36, Cl53 2.37, Cl55 2.38, Cl58 2.40, Cl33 2.40, Cl60 2.44", "Ni17": "Cl61 2.29, Cl33 2.32, Cl59 2.34, Cl48 2.39, Cl60 2.41"}, "moments_muB": {"cell": 46.0, "sizes on the other Ni": "1.59 to 1.64"}, "gap_eV": {"r²SCAN+rVV10": 1.41, "HSE06-D3(BJ)": 3.27}, "dipole_e_Å": 0.2, "positions_Å": "Ni17 15.47 -1.84 13.50; Ni21 15.00 0.59 11.11; Ni22 6.77 4.25 13.47; Ni23 12.85 0.17 13.47; Cl47 9.73 2.09 11.12; Cl56 8.97 4.28 13.61; Cl57 12.05 2.21 13.61; Cl59 13.18 -2.00 13.97"}, {"state": "NiCl(C₂H₅)", "formula": "NiC₂H₅Cl", "other_starts_relaxed_by_dft_lie_higher_by_eV": [0.23], "bonded_neighbours_Å": {"Ni1": "H9 1.60, C3 1.84, C4 2.06, Cl2 2.03"}, "bader_charges_e": {"Ni1": 0.56, "Cl2": -0.56, "C3": -0.09}, "homo_lumo_gap_eV": {"r²SCAN+rVV10": 1.93, "HSE06-D3(BJ)": 3.95}, "positions_Å": "Ni1 8.69 8.02 8.00; Cl2 8.35 6.31 6.97; C3 7.74 9.51 7.48; C4 8.56 9.99 8.61; H5 6.67 9.39 7.64; H6 8.00 9.83 6.48; H7 8.02 10.28 9.50; H8 9.33 10.72 8.35; H9 9.25 9.11 9.04"}, {"state": "NiCl₂", "formula": "NiCl₂", "bonded_neighbours_Å": {"Ni1": "Cl3 2.04, Cl2 2.04"}, "bader_charges_e": {"Ni1": 0.99, "Cl3": -0.49}, "moments_muB": {"molecule": 2.0, "Ni1": 1.55, "Cl2": 0.22, "Cl3": 0.22}}]}, "run_times": ["r²SCAN+rVV10 relaxation in our DFT code, with the learned potential PET-MAD choosing the steps, 15 runs (69 to 78 atoms): 149 to 324 s each on 16 vCPUs (AMD EPYC).", "r²SCAN+rVV10 single point in our DFT code, with a search for lower electronic states, 15 runs (69 to 78 atoms): 85 to 266 s each on 16 vCPUs (AMD EPYC).", "search for low forms with the learned potential PET-MAD and D3(BJ), 4 runs (69 to 78 atoms): 530 to 1,042 s each on 16 vCPUs (AMD EPYC, Intel Xeon).", "search for low forms with the learned potential PET-MAD and D3(BJ), 3 runs (69 to 72 atoms): 618 to 865 s each on 32 vCPUs (AMD EPYC, Intel Xeon).", "rev-vdW-DF2 single point in our DFT code, with a search for lower electronic states, 4 runs (69 to 78 atoms): 61 to 119 s each on 16 vCPUs (AMD EPYC).", "RPBE single point in our DFT code, with a search for lower electronic states, 4 runs (69 to 78 atoms): 42 to 141 s each on 16 vCPUs (AMD EPYC).", "HSE06-D3(BJ) single point in our DFT code, with a search for lower electronic states, 4 runs (69 to 78 atoms): 21 to 35 s each on one H200.", "ωB97M-V single point in our DFT code, with a search for lower electronic states, 3 runs (69 to 72 atoms): 49 to 63 s each on one H200.", "anneals by molecular dynamics, and relaxations with a learned potential, and not DFT, 3 runs (69 to 78 atoms): 103 to 121 s each on one shared H100.", "search for a molecule's low forms with the learned potential OrbMol-v2, 4 runs (2 to 9 atoms): 9 to 27 s each on 8 vCPUs (AMD EPYC, Intel Xeon).", "r²SCAN+rVV10 relaxation of a molecule in our DFT code, with the learned potential OrbMol-v2 choosing the steps, 5 runs (2 to 9 atoms): 13 to 187 s each on 16 vCPUs (AMD EPYC, Intel Xeon).", "r²SCAN+rVV10 single point of a molecule in our DFT code, with a search for lower electronic states, 5 runs (2 to 9 atoms): 37 to 332 s each on 8 vCPUs (AMD EPYC, AMD EPYC 9755, Intel Xeon).", "rev-vdW-DF2 single point of a molecule in our DFT code, with a search for lower electronic states, 4 runs (2 to 9 atoms): 21 to 54 s each on 8 vCPUs (AMD EPYC, AMD EPYC 9755).", "RPBE single point of a molecule in our DFT code, with a search for lower electronic states, 4 runs (2 to 9 atoms): 9 to 52 s each on 8 vCPUs (AMD EPYC, AMD EPYC 9755).", "HSE06-D3(BJ) single point of a molecule in our DFT code, with a search for lower electronic states, 3 runs (2 to 9 atoms): 17 to 232 s each on 8 vCPUs (AMD EPYC, AMD EPYC 9755).", "ωB97M-V single point of a molecule in our DFT code, with a search for lower electronic states, 2 runs (2 to 8 atoms): 60 to 65 s each on 8 vCPUs (AMD EPYC).", "a run of our DFT code that needed more memory (9 atoms): 453 s on 8 vCPUs (AMD EPYC 9755).", "ωB97M-V single point of a molecule in our DFT code, with a search for lower electronic states (9 atoms): 467 s on 16 vCPUs (AMD EPYC 9755).", "HSE06-D3(BJ) single point of a molecule in our DFT code, with a search for lower electronic states (3 atoms): 13 s on one H200.", "ωB97M-V single point of a molecule in our DFT code, with a search for lower electronic states (3 atoms): 22 s on one H200.", "r²SCAN+rVV10 single point of the bulk crystal in our DFT code, with a search for lower electronic states (3 atoms): 4 s on 16 vCPUs (AMD EPYC).", "rev-vdW-DF2 single point of the bulk crystal in our DFT code, with a search for lower electronic states (3 atoms): 5 s on 16 vCPUs (AMD EPYC).", "RPBE single point of the bulk crystal in our DFT code, with a search for lower electronic states (3 atoms): 4 s on 16 vCPUs (AMD EPYC).", "HSE06-D3(BJ) single point of the bulk crystal in our DFT code, with a search for lower electronic states (3 atoms): 46 s on 16 vCPUs (AMD EPYC).", "ωB97M-V single point of the bulk crystal in our DFT code, with a search for lower electronic states (3 atoms): 14 s on one H200."]}